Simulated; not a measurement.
{"capacitor": "A film of polar (Pca2₁) Hf₀.₅Zr₀.₅O₂ (111), 6 cation planes thick, at the polar bulk's lattice, between V-ended VN(111) electrodes", "model": "It's a periodic stack at 0 K, which starts as one domain with abrupt, coherent interfaces, though the search may move their outermost anions. One slab of the electrode joins the film's top to the next image's bottom, which shorts the capacitor. The cell's area is 45.3 Å², each plane has 4 of the film's cations, and the electrodes are strained onto it. The alloy is one ordered arrangement, with the same composition in every layer, so its gap can differ from a random alloy's. Unless a change is named, the film starts stoichiometric, with each face ending in a whole plane of O, one for each outermost cation. Its polar axis is at about 55° to its normal. Polarisation is counted from the cubic fluorite's, with every O kept between its two planes of cations.", "method": "Plane-wave PAW DFT in VASP 6.6.1 at 520 eV, with 4 irreducible k-points, Gaussian smearing of 0.15 eV and no spin. For each face the learned potential PET-MAD proposed structures, from a basin-hopping search of the registry and the outermost atoms' places, at one orientation of the electrode. Where it found several low ones, they were ranked by three DFT steps each, in a film of 4 cation planes whose middle was held as in the bulk. The whole stack's atoms and its third cell vector were then relaxed in r²SCAN+rVV10, with PET-MAD proposing the steps. Every other method is a single point on that structure. A barrier is the distance from the Fermi level to the film's band edge, extrapolated to its outermost cations along the straight line of the electrostatic potential at its middle's atoms, whose slope is the field. In a polar (001) fluorite that line is fitted with a tail from each face, which falls to 31% a plane, so its field is the one that the middle would have without the faces' distortions. r²SCAN+rVV10's edges are those of a crystal that repeats the film's middle, on a Γ-centred mesh and without spin–orbit coupling. Each other method's edges are those, moved by its difference from r²SCAN+rVV10 in the bulk. r²SCAN+rVV10, PBEsol, LDA and RPBE, whose gaps are too small, are each self-consistent in the whole stack. The values with HSE06's edges keep r²SCAN+rVV10's potential and Fermi level in the stack. The polarisation is the Berry phase of the crystal that repeats the middle, and the displacement field adds the electrons' response to the film's field, by PBEsol's optical permittivity. A layer's offset is null where it lacks a fifth or more of the bulk's anions. A contact is a pair within 1.2 times the sum of its covalent radii, and isn't a bond where anions lie between two metals.", "known_errors": "These ideal interfaces miss our marks against measured ones, which are rough, oxidised and full of defects. Our 52 barriers with HSE06's edges are a mean of 0.6 eV (28%) off, counting three that we couldn't calculate as wholly wrong, and their changes between electrodes 0.47 eV (94%), with 71% of signs right. In GaN the Fermi level always came out too near the valence band, by up to 1.2 eV. In our own tests, HSE06 in the whole stack differed from its edges alone by a mean of 0.15 eV, and by up to 0.7 (25%). An electrode twice as thick moved two stacks' barriers by up to 0.07 eV (3%), and Quantum ESPRESSO matched VASP's PBEsol barriers to a mean of 0.01 eV (under 1%). The barriers' changes on switching also miss our mark. Eight are a mean of 0.7 eV (130%) from measured ones, which is worse than guessing no change. SrRuO₃'s screening length on BaTiO₃ is 2.1 and 3.4 times two measured ones. An electrode twice as thick moved two stacks' changes by 0.05 eV (14 and 10%). Faces of nearly the same energy can have very different barriers, and the search can miss a lower one. Between HfO₂, Hf₀.₅Zr₀.₅O₂ and ZrO₂ on one electrode, beyond the usual shift between those films, 30% of the barriers differed by over 0.25 eV (14% of their mean), and the worst by 2.5 eV, which can reverse the change on switching. So such a difference may come from the face that was found, and not from the film or electrode.", "numerical_checks": "The relaxation took 29 DFT points, and left a largest force of 0.055 eV/Å. A single point with spin, repeated with a tighter tolerance as it hadn't settled, ended with moments of up to 1.06 µB, on V, and an energy 0.636 eV a cell lower. A finer k-mesh moves PBEsol's barriers by up to 0.005 eV (0.1% of its gap), and the voltage across the film from -0.093 to -0.091 V (by 3%). Spin moves r²SCAN+rVV10's barriers by up to 0.041 eV (0.9% of its gap), and the voltage across the film from -0.099 to -0.067 V (by 33%).", "doubts": ["The electrode is strained by up to 6.9%.", "Some of these results are doubtful; see the notes after them."], "the_film's_bulk": {"lattice": "stress-free", "atoms_in_its_cell": 12, "that_cell's_r²SCAN+rVV10_edges_A": [5.245, 5.035, 5.057], "angles_deg": [90.0, 90.0, 90.0], "gaps_eV": {"r²SCAN+rVV10": 4.59, "PBEsol": 4.03, "LDA": 3.97, "RPBE": 4.14, "TASK": 5.33, "HSE06": 5.75}, "the_polar_phase's_r²SCAN+rVV10_polarisation_across_the_film_uC_per_cm2": 31.9, "its_PBEsol_optical_permittivity": 5.31}, "the_electrodes": {"crystal": "rock-salt VN", "face": "V-ended VN(111)", "r²SCAN+rVV10_bulk_a_b_c_A": [4.097, 4.097, 4.097], "principal_strains_to_fit_the_film_percent": [-4.4, -6.9], "atomic_planes": 9, "atoms_in_its_first_plane": {"V": 7}}, "on_switching": {"about": "The downward state is the upward one inverted. Each polarity has its own lowest interfaces, so these include any change in their bonding or registry, which a real electrode may not follow. The effective screening length is ε₀ times the barrier's change over the displacement field's, and is negative where that bonding outweighs the imperfect screening.", "either_electrode": {"electron_barrier_with_the_polarisation_pointing_away_less_towards_it_eV": {"r²SCAN+rVV10": 0.1, "PBEsol": 0.09, "LDA": 0.1, "RPBE": 0.09, "the_methods_agree_in_sign": "yes", "PBEsol_on_a_finer_k-mesh": 0.09, "r²SCAN+rVV10_with_spin": 0.07}, "r²SCAN+rVV10_effective_screening_length_A": 0.014}}, "polarised_upwards": {"outcome": "It stays polar, with 101% of the bulk's polarisation across its middle.", "between_the_outermost_cation_planes_A": 14.72, "barriers_at_the_bottom_and_top_eV": {"HSE06's edges on r²SCAN+rVV10's line-up": {"for_electrons": [1.49, 1.39], "for_holes": [4.28, 4.38]}, "r²SCAN+rVV10": {"for_electrons": [1.07, 0.97], "for_holes": [3.54, 3.64]}, "PBEsol": {"for_electrons": [0.91, 0.81], "for_holes": [3.14, 3.23]}, "LDA": {"for_electrons": [0.88, 0.78], "for_holes": [3.11, 3.21]}, "RPBE": {"for_electrons": [0.96, 0.87], "for_holes": [3.2, 3.29]}, "PBEsol_on_a_finer_k-mesh": {"for_electrons": [0.91, 0.82], "for_holes": [3.13, 3.23]}, "r²SCAN+rVV10_with_spin": {"for_electrons": [1.03, 0.96], "for_holes": [3.59, 3.65]}}, "upward_field_in_the_film_MV_per_cm": {"r²SCAN+rVV10": -0.7, "PBEsol": -0.6, "LDA": -0.7, "RPBE": -0.6}, "r²SCAN+rVV10_in_the_middle": {"upward_polarisation_of_its_structure_at_no_field_uC_per_cm2": 32.1, "upward_displacement_field_uC_per_cm2": 31.8, "strain_across_the_film_percent": -0.1}, "r²SCAN+rVV10_cation_planes_from_the_bottom": {"height_A": [0.0, 2.95, 5.9, 8.85, 11.79, 14.72], "cations'_offset_above_their_layer's_anions_A": [0.22, 0.17, 0.17, 0.17, 0.17, -0.05], "that_offset_in_the_bulk_A": [0.17, 0.17, 0.17, 0.17, 0.17, 0.17], "states_at_the_Fermi_level_per_eV_and_cation": [0.08, 0.0045, 0.00033, 0.00051, 0.007, 0.099], "cations'_mean_Bader_charge_e": [2.41, 2.67, 2.67, 2.67, 2.67, 2.16]}, "r²SCAN+rVV10_interfaces": {"bottom": {"outermost_cations_to_the_electrode's_first_plane_A": 2.64, "that_plane's_buckling_A": 0.34, "outermost_non-metals'_heights_beyond_those_cations_A": {"O": [0.48, 0.87, 1.21, 1.26]}, "contacts_from_the_film_to_the_electrode": [{"pair": "O–V", "per_nm2": 22.1, "shortest_and_mean_A": [2.07, 2.17]}, {"pair": "Hf–V", "per_nm2": 17.7, "shortest_and_mean_A": [2.77, 3.3]}, {"pair": "Zr–V", "per_nm2": 19.9, "shortest_and_mean_A": [2.81, 3.35]}], "Bader_charge_of_the_electrode's_nearer_half_e_per_nm2": 4.06, "outermost_non-metals'_mean_Bader_charges_e": {"O": -1.38}, "search": "PET-MAD relaxed 192 structures, and DFT tried 4. In J/m² over the chosen one they had 0.09, 0.08, 0.00, 0.24 in r²SCAN+rVV10, roughly, and -0.15, -0.11, 0.00, 0.06 on PET-MAD."}, "top": {"outermost_cations_to_the_electrode's_first_plane_A": 2.71, "that_plane's_buckling_A": 0.19, "outermost_non-metals'_heights_beyond_those_cations_A": {"O": [-0.28, 1.33, 1.34, 1.53]}, "contacts_from_the_film_to_the_electrode": [{"pair": "O–V", "per_nm2": 19.9, "shortest_and_mean_A": [1.97, 2.06]}, {"pair": "Hf–V", "per_nm2": 15.5, "shortest_and_mean_A": [2.72, 3.33]}, {"pair": "Zr–V", "per_nm2": 17.7, "shortest_and_mean_A": [2.82, 3.33]}], "Bader_charge_of_the_electrode's_nearer_half_e_per_nm2": 3.43, "outermost_non-metals'_mean_Bader_charges_e": {"O": -1.33}, "search": "PET-MAD relaxed 192 structures, and DFT tried 4. In J/m² over the chosen one they had 0.01, 0.00, 0.07, 0.06 in r²SCAN+rVV10, roughly, and -0.00, 0.00, 0.08, 0.08 on PET-MAD."}}, "r²SCAN+rVV10_structure": {"formula": "O48Hf12Zr12V35N28", "cell_A": [[-3.486, 6.227, 0.0], [-7.27, 0.0, 0.0], [1.372, -1.026, 30.271]], "only_these_atoms_are_printed": "those from 0.7 Å inside the outermost cations' planes to 3.7 Å outside", "atoms_x_y_z_A": "V -0.69 0.46 -2.85; V -4.65 3.93 -2.67; V -2.68 2.03 -2.65; V -7.35 3.06 -2.63; V -9.50 4.76 -2.59; V -6.69 5.60 -2.57; V -5.32 1.27 -2.51; O -7.93 4.51 -1.26; O -1.13 1.72 -1.21; O -3.42 4.23 -0.87; O -5.73 1.25 -0.48; O -5.65 5.42 -0.30; Hf -3.62 6.20 -0.18; Zr -5.25 3.21 -0.01; Zr -3.99 0.08 0.03; Hf -8.99 3.27 0.16; O -3.43 2.05 0.57; O -5.10 5.45 14.10; O -8.74 3.51 14.44; Hf -6.87 4.29 14.45; Zr -3.26 4.45 14.74; Zr -1.13 1.32 14.81; Hf -4.99 1.44 14.89; O -2.85 1.53 16.05; O -4.75 3.38 16.06; O -6.85 5.14 16.25; V -6.91 0.86 17.32; V -6.34 3.61 17.41; V -1.74 2.71 17.42; V -2.30 0.07 17.44; V -8.41 5.38 17.46; V -4.30 1.87 17.48; V -3.75 4.49 17.52"}}, "notes_on_the_results": {"doubts": ["In this stack, the bottom electrode's plane 1, counted from the film, slid over the next by 1.6 Å, out of its crystal's stacking.", "In this stack, the top electrode's plane 1, counted from the film, slid over the next by 1.5 Å, out of its crystal's stacking."]}, "run_times": ["r²SCAN+rVV10 relaxation of the film's bulk crystal in VASP (12 atoms): 830 s on 32 vCPUs (AMD EPYC).", "r²SCAN+rVV10, PBEsol, LDA, RPBE, TASK band edges of the film's bulk crystal in VASP (12 atoms): 117 s on 32 vCPUs (AMD EPYC).", "HSE06 band edges of the film's bulk crystal in VASP (12 atoms): 3,415 s on 32 vCPUs (AMD EPYC).", "r²SCAN+rVV10 Berry phases and PBEsol optical permittivity of the film's bulk crystal in VASP (12 atoms): 938 s on 32 vCPUs (AMD EPYC).", "r²SCAN+rVV10 relaxation of an electrode's bulk crystal in VASP (8 atoms): 736 s on 16 vCPUs (AMD EPYC).", "search for an interface's structure with the learned potential PET-MAD, 2 runs (99 atoms): 470 to 536 s each on 32 vCPUs (AMD EPYC, Intel Xeon).", "first relaxation of a capacitor with the learned potential PET-MAD, 8 runs (111 to 135 atoms): 18 to 88 s each on 8 vCPUs (AMD EPYC, Intel Xeon).", "r²SCAN+rVV10 relaxation of a capacitor in VASP, with steps from PET-MAD, 10 runs (111 to 135 atoms): 1,760 to 6,805 s each on 32 vCPUs (AMD EPYC).", "r²SCAN+rVV10 single point of a capacitor in VASP, with Bader charges by critic2 (135 atoms): 1,558 s on 32 vCPUs (AMD EPYC).", "PBEsol, LDA, RPBE single points of a capacitor in VASP (135 atoms): 1,839 s on 32 vCPUs (AMD EPYC).", "PBEsol single point of a capacitor in VASP (135 atoms): 1,429 s on 32 vCPUs (Intel Xeon).", "r²SCAN+rVV10 single point of a capacitor with spin in VASP (135 atoms): 7,235 s on 32 vCPUs (AMD EPYC).", "tighter r²SCAN+rVV10 single point of a capacitor with spin in VASP (135 atoms): 16,771 s on 32 vCPUs (Intel Xeon).", "single points of a capacitor in VASP, with no result: 1,637 s on 32 vCPUs (AMD EPYC).", "r²SCAN+rVV10 band edges and Berry phase of a crystal that repeats the film's middle in VASP (12 atoms): 91 s on 32 vCPUs (AMD EPYC)."]}